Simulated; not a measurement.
{"formula": "TbCl2F", "space_group": "C2/c", "property": "band gap", "method": {"name": "HSE06, without phonons or spin–orbit coupling", "program": "our DFT code"}, "notes": ["Real 4f levels can lie within the gap, and absorb light below it.", "Coordinates of k are in the reciprocal axes of the conventional cell.", "The remaining notes are on the crystal's structure and ground state.", "Tb is calculated as trivalent, with its 4f electrons held in the core, so their moment and levels are left out. Its PAW file is pslibrary's, regenerated with an added f projector that was set by agreement with VASP."], "values": {"band_gap_eV": 6.3, "gap_type": "direct", "valence_top_at": "zone-boundary point k = (1, 0, 0)", "conduction_bottom_at": "zone-boundary point k = (1, 0, 0)", "least_direct_gap_eV": 6.3}, "structure": {"cell": {"a": 8.884, "b": 5.808, "c": 6.827, "beta": 109.79}, "sites": [["Tb", "4e", 0, 0.2316, 0.25], ["Cl", "8f", 0.1896, 0.4732, 0.6059], ["F", "4a", 0, 0, 0]], "relaxed_in": "r²SCAN", "starting_structure": "a calculated one from the Materials Project"}, "ground_state": {"method": "r²SCAN", "program": "our DFT code", "energy_above_hull_meV_per_atom": 2, "band_gap_eV": 5.4, "magnetic_order_without_4f_moments": "none"}, "notes_on_the_results": {"notes": ["The remaining notes are on the crystal's structure and ground state.", "Tb's filled 4f level can really lie above the anions' bands, and narrow the gap greatly. Tb₂O₃'s measured optical gap is 3.8 eV (quoted by Gillen et al., arXiv:1208.0503), while in our test HSE06 gave 5.1 with Tb's 4f shell frozen."], "on_the_method": {"known_error": "In our tests on 19 halides to which it gave over 6 eV, HSE06 was 2 eV narrower than the measured gap on average."}}, "run_times": {"this_property": ["Our DFT code, HSE06 single point with band energies (8 atoms, 30 k-points, bands at 7 k-points): 43 s on 16 vCPUs (AMD EPYC)."]}}